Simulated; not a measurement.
{"formula": "Zn7Al2", "space_group": "P-31m", "property": "optical response and colour of a metal", "method": {"name": "r²SCAN", "program": "dft", "known_error": "In our tests on 21 metals, its reflectance near 633 nm missed the measured one by 4 percentage points in the median, but by 19 to 28 in copper, TiN and AuAl₂, and in an earlier test by 38 in VN."}, "notes": ["The spectrum is that of independent particles, without local fields or spin–orbit coupling. The free electrons' damping isn't calculated, but taken as 0.1 eV. The transitions between bands are smeared by 0.1 eV, and their lifetimes, which would smooth peaks and dips, are left out.", "A reflectance is a flat surface's at normal incidence, and the colour is that of its mirror reflection in daylight. They and ε are means over polarisations. The film is free-standing and has that mean ε, and the sunlight is AM1.5G. The sphere is far smaller than the wavelength, and a value for a range is a mean over photon energy. The dip is the lowest clear local minimum from 390 to 750 nm, and its place is only rough.", "The lowest plasmon is taken as the first energy at which ε₁ rises through zero with an ε₂ under 2, or under 5 if that zero is sharp. The strongest peak of energy loss can lie far higher. Over 8 eV ε₁ often grazes zero, so the plasmon can be many eV wide, and another zero could have counted. Its energy hasn't been tested against measurement."], "structure": {"cell": {"a": 4.824, "c": 6.6}, "sites": [["Zn", "1a", 0, 0, 0], ["Zn", "6k", 0.3325, 0, 0.3365], ["Al", "2c", "1/3", "2/3", 0]], "relaxed_in": "r²SCAN", "starting_structure": "a calculated one from the Alexandria database"}, "values": {"unscreened_plasma_energy_of_free_electrons_eV": 9.55, "least_unscreened_plasma_energy_over_polarisations_eV": 8.99, "polarisation_of_plasmon_and_onset": "none, as they are those of the mean ε", "lowest_plasmon_eV": 13.22, "interband_onset_eV": null, "reflectance_percent": {"450 nm": 78, "550 nm": 79, "633 nm": 91, "650 nm": 92}, "permittivity_at_633_nm": {"ε1": -32, "ε2": 9.5}, "dip_in_reflectance": {"wavelength_nm": 490, "reflectance_percent": 76}, "interband_ε2": {"0.5 eV": 204, "0.75 eV": 112, "1 eV": 48, "1.25 eV": 24, "1.5 eV": 13, "2 eV": 8.6, "3 eV": 12, "5 eV": 1.6}, "plasmonic_quality_−ε1/ε2_at_633_nm": 3.4, "colour_CIELAB": {"L*": 92, "a*": 6, "b*": 3, "C*": 6}, "sunlight_absorbed_by_an_opaque_piece_percent": 11, "daylight_through_a_10_nm_film_percent": 19, "width_of_hyperbolic_range_eV": 0.0, "absorption_of_a_small_sphere_in_water_um2_per_um3": {"400 to 700 nm": 6.4, "700 to 1350 nm": 0.5}, "mean_interband_ε2_from_800_to_2500_nm": 73}, "ground_state": {"method": "r²SCAN", "program": "dft", "energy_above_hull_meV_per_atom": 33, "magnetic_order": "none"}, "notes_on_the_results": {"notes": ["The free electrons' plasma energy is 9.55 eV (9.8 across c and 9.0 along c). With the transitions between bands, the lowest plasmon lies at 13.22 eV, where the mean ε₁ rises through zero and ε₂, with the free electrons' part, is 0.60.", "Up to 8 eV, the mean ε₂ of the transitions between bands has a local peak of 18 at 2.6 eV. It is already over 1 at 0.3 eV, the lowest energy that is looked at, so no onset is given. A clear window, in which it stays under 1 just above the plasmon, is looked for only where the plasmon lies under 5 eV.", "At 633 nm, depending on the polarisation, it reflects 92% across c and 89% along c, a contrast of 2 points by the unrounded values.", "The absorption of a small sphere of it in water has no strong, clear peak between 0.5 and 5 eV, but rises to 46 μm² per μm³ by 5 eV. The sphere's plasmon needs ε₁ near −3.5 and a small ε₂."]}, "run_times": {"this_property": ["r²SCAN single point with independent-particle optics (9 atoms, 567 k-points, 93 bands, k·p interpolation between the k-points): 95 s on 4 vCPUs (AMD EPYC)."]}}